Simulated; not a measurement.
{"property": "adsorption energy", "adsorbate": "SiHMe3", "adsorbate_name": "trimethylsilane", "adsorbate_formula": "C3H10Si", "surface": "bare Cu(100)", "series": ["Adsorption of trimethylsilyl compounds, Me3SiX, on bare Cu(100), changing the group X", "Adsorption of the methylsilanes on bare Cu(100), changing the number of methyl groups"], "definition": "The energy of the slab with one adsorbate, less those of the relaxed clean slab and the free adsorbate, so that a negative one means binding. It has no zero-point, thermal or spin–orbit term.", "method": "Plane-wave PAW DFT, with a dipole correction and Gaussian smearing of 0.2 eV, extrapolated to none. r²SCAN+rVV10 relaxed the slabs at a cutoff of 570 eV with a shifted 2×2 mesh, and their energies are single points with a shifted 4×4 mesh. rev-vdW-DF2 and vdW-DF2 each relaxed the lowest structure and its references again, with no search of its own (so a looser form may be lower in it) and with the slab scaled to its own lattice, at 510 eV (570 for vdW-DF2). The free adsorbate is in a box, at Γ with 0.01 eV of smearing, relaxed from a conformer that the learned potential OrbMol chose. The DFT code's cutoffs are the middle of a smooth edge, and its single points have its search for lower electronic states. The slab's runs have no spin.", "slab": "The slab was cut from the bulk crystal, with 4 atomic layers. The lowest 2 are held at the bulk's places. Its cell has 64 Cu, and one adsorbate on one side, which is 0.99 per nm².", "search": "The learned potential PET-MAD with D3 and another learned potential proposed poses from 240 starts and 48 further moves. DFT took a few steps in 10 trials, and went on to relax 5. The search was for the whole molecule, and didn't look for its reactions, whose products may lie much lower. Starts were put in contact, so a barrier may lie between the gas and a structure here.", "known_errors": "Against 16 measured energies of NH₃ and small organic molecules on Cu, Ag, Au and Pt, r²SCAN+rVV10 failed our check. It missed them by 0.22 eV on average (31% of their mean), always binding too strongly, and changes between like cases by 0.22 eV (42%). The other methods' errors in the energies were 11% in rev-vdW-DF2, 34% in vdW-DF2 and 55% in RPBE (4 cases). None of those adsorbates had Si. Against the RPA on its own structures, on Cu, Ru, Mo and TiN, r²SCAN+rVV10 bound molecules more strongly by 0.42 eV on average (44%, in 38 cases), and atoms and radicals by 0.45 eV (12%, in 17). rev-vdW-DF2 did so by 21% and 13%. In 70 random cases, two searches that were at least as thorough as this one differed by over 0.05 eV in five (by up to 1.2 eV, or about 50%), and in a sixth only one of them found a minimum with the molecule whole. So a lower structure is missed in a few per cent or more. In 25 cases, 1.3 to 2 times the area moved the energy by 0.02 eV on average (1%), and 0.19 at most. On ten metallic faces two more held layers moved CO's and O's energies by 0.06 eV on average (2%), and by 0.13 at most.", "adsorption_energy_eV": {"r²SCAN+rVV10": -0.76, "rev-vdW-DF2": -0.59, "vdW-DF2": -0.45}, "agreement": "The 3 functionals agree on the sign. They span 0.31 eV, or 41% of r²SCAN+rVV10's value.", "log10_of_the_desorption_rate_per_s": {"about": "Only an estimate, which takes the binding energy for the barrier. Its prefactor of 1e16 per second is assumed, and could be off by two or three powers of ten. Each 0.1 eV of error in the energy is about another, and r²SCAN+rVV10 mostly binds too strongly, so the true rate is probably higher, and may lie outside the range. A reaction may come first.", "150 °C": {"r²SCAN+rVV10": 7, "range_over_the_functionals": [7, 11]}, "300 °C": {"r²SCAN+rVV10": 9, "range_over_the_functionals": [9, 12]}}, "in_r²SCAN+rVV10": {"geometry": {"about": "A bond here is a distance within 0.4 Å of the sum of two covalent radii, or 0.3 Å with H.", "binding": "1 of its H is bonded to 1 Cu of the surface.", "bonds_to_the_surface": {"adsorbate H (which had bonds to 1 Si) to surface Cu": {"ang": [1.7], "bond_index_ICOBI": [0.08]}}, "height_of_its_lowest_Si_over_the_outermost_Cu_ang": 3.13, "its_most_changed_bonds_free_and_adsorbed_ang": {"Si–H": [[1.492, 1.54]]}, "largest_move_in_the_slab_but_for_H_ang": {"Cu": 0.08}, "shortest_distance_to_its_periodic_images_ang": 5.81}, "parts_of_the_energy_eV": {"straining_the_slab": 0.02, "straining_the_adsorbate": 0.06, "between_its_periodic_images_without_the_slab": 0.0, "joining_the_two_in_those_shapes": -0.84}, "rVV10's_term_within_the_whole_eV": -0.36, "bader_charges_e": {"net_on_the_adsorbate's_atoms": 0.02, "at_its_closest_bonds_before_and_after": {"adsorbate H (which had bonds to 1 Si)": [-0.72, -0.67], "surface Cu": [-0.02, 0.07]}}, "dipole_of_the_free_adsorbate_debye": 0.62, "work_function_clean_and_covered_eV": [4.66, 3.83], "d_band_centre_of_the_clean_site_from_the_fermi_level_eV": {"Cu": -2.5}, "other_relaxed_structures": [{"binding": "Its H is near enough to the surface's Cu for a long or partial bond.", "closest_bonds": ["adsorbate H (which had bonds to 1 C) to surface Cu, 2.27 Å"], "energy_from_the_same_zero_eV": -0.48}], "structure": {"about": "In Å, from the slab's nearest atom, with z along the outward normal.", "cell_ang": [[10.07, 0.0, 0.0], [0.0, 10.07, 0.0], [0.0, 0.0, 26.0]], "adsorbate": ["Si -0.15 0.19 3.05", "H 0.29 -0.28 1.65", "C 0.25 2.00 3.23", "H 1.29 2.20 2.98", "H 0.08 2.32 4.26", "H -0.38 2.61 2.58", "C 0.91 -0.88 4.16", "H 1.97 -0.70 3.98", "H 0.71 -1.94 3.99", "H 0.71 -0.66 5.22", "C -1.96 -0.17 3.25", "H -2.20 -1.21 3.01", "H -2.28 0.02 4.28", "H -2.57 0.47 2.60"], "nearest_atoms_of_the_slab": ["Cu 0.00 0.00 0.00", "Cu 0.00 2.54 -0.08", "Cu -2.54 0.00 -0.08", "Cu 2.54 -0.01 -0.08", "Cu 0.00 -2.55 -0.08", "Cu 2.53 2.51 -0.09", "Cu -2.51 2.51 -0.09", "Cu -2.51 -2.53 -0.09", "Cu 2.53 -2.53 -0.09", "Cu 0.00 5.03 -0.08", "Cu -5.03 -0.01 -0.08", "Cu 1.26 -1.26 -1.80", "Cu 1.25 1.24 -1.80"]}}, "as_the_other_functionals_relaxed_it": {"rev-vdW-DF2": {"lattice_longer_by_percent": 1.3, "bond_from_its_H_to_Cu_ang": 1.74}, "vdW-DF2": {"lattice_longer_by_percent": 5.4, "bond_from_its_H_to_Cu_ang": 1.84}}, "orbital_levels_from_the_vacuum_eV": {"about": "An empty level within 1.2 eV of the vacuum is left out.", "r²SCAN+rVV10": {"free_adsorbate": {"highest_filled": -7.49}}}, "runs_below": "They are those on the slab with its adsorbate, and any that ran out of memory. The references' had like inputs, and are left out with their warnings. The first steps were stopped after six on purpose, which the DFT code can call a failure.", "run_times": ["relaxations with a learned potential, and not DFT (78 atoms): 14 s on one shared H100.", "search for poses with the learned potential PET-MAD-S 1.6.0 and D3 (78 atoms): 854 s on 16 vCPUs (Intel Xeon).", "r²SCAN+rVV10 first steps from several poses in the DFT code, 3 runs (78 atoms): 882 to 1,390 s each on 8 vCPUs (AMD EPYC, Intel Xeon).", "r²SCAN+rVV10 relaxation, 5 runs (78 atoms): 85 to 459 s each on 8 vCPUs (AMD EPYC, Intel Xeon).", "r²SCAN+rVV10 single point, 4 runs (78 atoms): 251 to 1,429 s each on 16 vCPUs (AMD EPYC, Intel Xeon).", "rev-vdW-DF2 relaxation (78 atoms): 895 s on 8 vCPUs (Intel Xeon).", "rev-vdW-DF2 single point (78 atoms): 239 s on 16 vCPUs (Intel Xeon).", "vdW-DF2 relaxation (78 atoms): 539 s on 8 vCPUs (AMD EPYC).", "vdW-DF2 single point (78 atoms): 109 s on 16 vCPUs (AMD EPYC)."]}